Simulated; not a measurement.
{"formula": "NbPtAu", "space_group": "Cmcm", "property": "plasma frequency and Fermi velocity", "method": {"name": "r²SCAN", "program": "The DFT code and BoltzTraP2 26.3.1", "known_error": "In our tests on 28 metals, its plasma frequencies missed the measured ones by 13% in the median and were mostly too high, most of all in the magnets Fe and FeSn, at 1.7 and 2.6 times the measured."}, "notes": ["BoltzTraP2 interpolated the bands from 375 irreducible k-points. The sums over the Fermi surface are at 300 K, without spin–orbit coupling. The plasma frequency is Drude's, unscreened. All electrons are taken to have one mean free path λ, which isn't calculated. Correlations that make electrons heavier are left out."], "values": {"plasma_frequency_eV": 4.9, "rms_fermi_velocity_1e5_m_per_s": 5.18, "resistivity_times_mean_free_path_1e-16_ohm_m2": 11.5, "lowest_plasma_frequency_eV": 3.49, "highest_plasma_frequency_eV": 5.97, "resistivity_times_mean_free_path_along_best_axis_1e-16_ohm_m2": 8.11, "resistivity_times_mean_free_path_along_worst_axis_1e-16_ohm_m2": 22.0}, "structure": {"cell": {"a": 2.833, "b": 15.415, "c": 4.593}, "sites": [["Nb", "4c", 0, 0.0548, 0.25], ["Pt", "4c", 0, 0.3953, 0.25], ["Au", "4c", 0, 0.7184, 0.25]], "relaxed_in": "r²SCAN", "starting_structure": "a calculated one from the Alexandria database"}, "ground_state": {"method": "r²SCAN", "program": "dft", "energy_above_hull_meV_per_atom": 96, "magnetic_order": "none"}, "notes_on_the_results": {"notes": ["The plasma frequency is 5.97 eV along a, 4.93 along c and 3.49 along b, with a root mean square of 4.90. On their own k-mesh, these sums have 0.57 states per eV and atom at the Fermi level.", "The resistivity times λ is 8.11 × 10⁻¹⁶ Ω m² along a, 10.9 along c and 22.0 along b, with a harmonic mean of 11.5.", "The remaining notes are on the crystal's structure and ground state.", "The crystal lies 96 meV per atom above another structure of this formula, one from our own calculations in space group C2/m."]}, "run_times": {"this_property": ["r²SCAN single point with band energies (6 atoms, 450 k-points, bands at 159 k-points): 24 s on 4 vCPUs (Intel Xeon).", "r²SCAN single point with band energies, 2 runs (6 atoms, 450 k-points): 4 s (bands at 375 k-points) and 14 s (bands at 320 k-points) on 16 vCPUs.", "BoltzTraP2, band interpolation and Boltzmann transport, 2 runs (6 atoms, 7 bands): 5 s (159 irreducible k-points) and 6 s (375 irreducible k-points) on 4 vCPUs (AMD EPYC).", "Together these used 7.1 vCPU-minutes."]}}